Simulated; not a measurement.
{"formula": "BaTiSeS2", "space_group": "C222_1", "property": "electric field gradients and quadrupole couplings", "method": {"name": "r²SCAN", "program": "our DFT code", "known_error": "In our tests on 74 crystals, 83 quadrupole couplings of various elements lay typically 10% from the measured ones, and within 25% four times in five, though small ones can be far off."}, "notes": ["The gradients are for atoms at rest. Vzz is the tensor's principal value of largest size. A coupling is the size of eQVzz/h, for the isotope's tabulated quadrupole moment Q (Stone, IAEA, INDC(NDS)-0833, 2021)."], "caution": "Some of these results are doubtful; see the notes after them.", "structure": {"cell": {"a": 6.882, "b": 12.017, "c": 5.902}, "sites": [["Ba", "4b", 0, 0.1681, 0.25], ["Ti", "4a", 0.5408, 0, 0], ["Se", "4b", 0, 0.6745, 0.25], ["S", "8c", 0.2469, 0.4243, 0.261]], "relaxed_in": "r²SCAN", "starting_structure": "a calculated one, made by putting other elements into a structure from the Materials Project or the Crystallography Open Database and relaxing it with the learned potential PET-OMat"}, "values": {"sites": {"Ba": {"Vzz_1e21_V_per_m2": 4.72, "asymmetry": 0.42, "isotope": "137Ba", "quadrupole_coupling_size_MHz": 26.9, "highest_NQR_line_MHz": 13.9}, "Ti": {"Vzz_1e21_V_per_m2": -3.41, "asymmetry": 0.61, "Vzz_axis": "at 40° to its shortest bond (to S)", "isotope": "49Ti", "quadrupole_coupling_size_MHz": 20.3, "highest_NQR_line_MHz": 4.19}, "Se": {"Vzz_1e21_V_per_m2": -9.45, "asymmetry": 0.37}, "S": {"Vzz_1e21_V_per_m2": 3.77, "asymmetry": 0.11, "isotope": "33S", "quadrupole_coupling_size_MHz": 6.33, "highest_NQR_line_MHz": 3.17}}}, "ground_state": {"method": "r²SCAN", "program": "our DFT code", "energy_above_hull_meV_per_atom": 9, "magnetic_order": "none"}, "repeats": [{"of": "a calculation of field gradients", "report": ["Electric field gradients at Ti, by VASP in r²SCAN, for the crystal at rest. Vzz is the tensor's principal value of largest size, in 10²¹ V/m², and η its asymmetry. C_Q is the size of eQVzz/h, for ⁴⁹Ti, which has spin 7/2 and Q = +247 mb. Every atom is held where it was in our DFT code's calculation of the field gradients.", "Ti: Vzz = −3.44 at 40° to its shortest bond (to S) and η = 0.59, so ⁴⁹Ti has C_Q = 20.5 MHz and its highest NQR line at 4.24 MHz.", "Vzz at other sites: Ba +4.55, Se −9.29, S +3.77.", "In our tests in r²SCAN, gradients of over 10²¹ V/m² differed between the two codes by 2.5% in the median, and by 14% or more at one site in ten.", "The number of sites follows from the structure, which the repeat holds, so it isn't checked."]}], "notes_on_the_results": {"notes": ["At Ba, Se and S, a coarser mesh of k-points may change the gradient by up to a quarter, or by 0.04 × 10²¹ V/m² where it is small.", "The remaining notes are on the crystal's structure and ground state.", "The ground state's bands, in r²SCAN, touch or overlap only slightly, and that functional can close a real gap."]}, "run_times": {"this_property": ["Our DFT code, r²SCAN single point with electric field gradients, 2 runs (10 atoms): 20 s (768 k-points) and 31 s (1,680 k-points) on 16 vCPUs (AMD EPYC)."]}}